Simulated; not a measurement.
{"formula": "BaHfGe2O7", "space_group": "C2", "property": "phonon spectrum", "method": {"name": "harmonic phonons by finite displacements in r²SCAN", "program": "The DFT code for the forces and phonopy 4.13 for the dynamical matrices, with our own scripts for the force constants, their interpolation and the sums", "known_error": "In our tests of r²SCAN on insulators without moments, the highest optical frequency at Γ, without any longitudinal shift, was typically 1.3% from the measured one (91 crystals) and the entropy at 298 K 1.2% (62), with nine in ten within about 6 and 4%, but one soft polar mode was 30% too low. Those tests had phonopy's usual interpolation, and not this one, which hasn't been tested against measurement. It's least sure for the softest sound waves, which it can make too stiff or too soft, and so for the displacements, above all in layers, chains or molecules."}, "notes": ["The force constants are from frozen waves at 6 distinct wavevectors, on a superlattice that is at least 9 Å across.", "The LO–TO splitting is from Born charges and ε∞ found by perturbation theory with r²SCAN.", "On a superlattice under 10 Å across the displacements may be off by 5% or more, since it has few of the long waves on which they rest.", "The sums over the modes are given whether or not the crystal survives to each temperature, and leave out anharmonicity and thermal expansion.", "An instability between the calculated wavevectors could be missed, as could a weak one to a uniform strain.", "The Debye temperature is that of a Debye spectrum with the same mean frequency, and can lie far from the usual one, which rests on the sound waves.", "Wavevectors q are in the reciprocal axes of the conventional cell. After ≡ comes the shortest equivalent one.", "The values leave out spin–orbit coupling.", "The remaining notes are on the crystal's structure and ground state.", "The gap in r²SCAN is typically 20 to 30% too narrow, by our tests."], "values": {"has_imaginary_modes": false, "highest_frequency_cm-1": 899, "optical_frequencies_at_gamma_cm-1": [44, 108, 118, 149, 159, 162, 184, 190, 204, 221, 255, 273, 295, 304, 324, 338, 339, 372, 385, 388, 450, 452, 502, 709, 728, 729, 749, 769, 841, 872], "frequencies_at_zone_boundary_cm-1": {"q = (1/2, 1/2, 0)": [45, 62, 94, 96, 110, 128, 145, 157, 170, 185, 196, 210, 228, 254, 271, 297, 304, 334, 339, 358, 365, 378, 410, 444, 481, 529, 709, 730, 742, 767, 835, 848, 879], "q = (1, 0, 1/2) ≡ (0, 1, 1/2)": [51, 61, 64, 99, 105, 116, 153, 156, 179, 184, 184, 227, 239, 248, 270, 271, 290, 303, 325, 376, 381, 399, 409, 448, 452, 498, 710, 722, 749, 766, 829, 847, 867], "q = (1, 0, 0) ≡ (0, 1, 0)": [56, 74, 104, 104, 131, 136, 151, 165, 179, 181, 191, 217, 228, 262, 272, 296, 303, 329, 332, 342, 373, 379, 402, 436, 468, 540, 698, 719, 767, 768, 822, 848, 891], "q = (1/2, 1/2, 1/2)": [64, 79, 91, 98, 110, 128, 138, 151, 184, 188, 196, 226, 240, 251, 271, 273, 297, 317, 327, 365, 388, 394, 423, 427, 472, 488, 709, 721, 748, 756, 833, 848, 880], "q = (0, 0, 1/2)": [69, 86, 104, 120, 132, 136, 152, 155, 162, 173, 209, 223, 244, 248, 269, 275, 284, 328, 355, 356, 366, 398, 400, 433, 480, 491, 720, 722, 740, 763, 831, 846, 899]}, "dispersion_cm-1": {"(ζ, 0, 0)": {"ζ = 0": [0, 0, 0, 49, 108, 118, 149, 159, 166, 184, 198, 204, 221, 255, 294, 304, 308, 336, 338, 356, 372, 385, 402, 452, 502, 506, 716, 728, 733, 769, 840, 852, 872], "ζ = 1/2*": [62, 66, 78, 99, 123, 124, 144, 149, 167, 188, 192, 211, 234, 248, 278, 297, 315, 331, 337, 357, 366, 383, 407, 435, 481, 530, 708, 726, 745, 770, 832, 850, 879], "ζ = 1": [56, 74, 104, 104, 131, 136, 151, 165, 179, 181, 191, 217, 228, 262, 272, 296, 303, 329, 332, 342, 373, 379, 402, 436, 468, 540, 698, 719, 767, 768, 822, 848, 891]}, "(0, ζ, 0)": {"ζ = 0": [0, 0, 0, 44, 109, 118, 149, 160, 162, 190, 192, 221, 224, 264, 273, 295, 305, 324, 339, 345, 378, 388, 403, 450, 494, 516, 709, 729, 749, 767, 837, 841, 872], "ζ = 1/2*": [43, 58, 71, 81, 123, 126, 149, 154, 172, 186, 202, 220, 221, 262, 273, 298, 298, 324, 340, 341, 379, 382, 401, 443, 479, 531, 704, 724, 758, 767, 829, 845, 882], "ζ = 1": [56, 74, 104, 104, 131, 136, 151, 165, 179, 181, 191, 217, 228, 262, 272, 296, 303, 329, 332, 342, 373, 379, 402, 436, 468, 540, 698, 719, 767, 768, 822, 848, 891]}, "(0, 0, ζ)": {"ζ = 0": [0, 0, 0, 52, 108, 118, 153, 159, 163, 184, 200, 204, 255, 271, 277, 296, 304, 329, 338, 361, 372, 385, 394, 450, 452, 502, 727, 728, 731, 769, 841, 867, 872], "ζ = 1/4*": [54, 58, 73, 94, 116, 132, 146, 155, 171, 179, 200, 213, 251, 263, 278, 284, 292, 324, 351, 356, 372, 389, 398, 439, 468, 498, 723, 726, 735, 765, 836, 851, 891], "ζ = 1/2": [69, 86, 104, 120, 132, 136, 152, 155, 162, 173, 209, 223, 244, 248, 269, 275, 284, 328, 355, 356, 366, 398, 400, 433, 480, 491, 720, 722, 740, 763, 831, 846, 899]}}, "density_of_states": {"bin_width_cm-1": 50, "percent_of_modes": [1, 10, 11, 11, 8, 10, 8, 9, 6, 4, 2, 0, 0, 0, 8, 4, 5, 4]}, "mean_frequency_cm-1": 366, "mean_frequency_by_element_cm-1": {"Ba": 116, "Hf": 158, "Ge": 303, "O": 450}, "debye_temperature_of_the_mean_frequency_K": 703, "widest_gap_cm-1": 158, "branch_groups": [{"branches": 26, "range_cm-1": [0, 540], "kinetic_energy_percent": {"O": 57, "Ge": 20, "Ba": 12, "Hf": 11}}, {"branches": 4, "range_cm-1": [698, 772], "kinetic_energy_percent": {"O": 87, "Ge": 13}}, {"branches": 3, "range_cm-1": [821, 899], "kinetic_energy_percent": {"O": 94}}], "zero_point_energy_meV_per_atom": 68.1, "vibrational_free_energy_meV_per_atom": {"50 K": 68, "100 K": 66, "200 K": 56, "298 K": 38, "600 K": -53, "1000 K": -228}, "vibrational_entropy_J_per_K_mol_atoms": {"50 K": 1.7, "100 K": 5.8, "200 K": 14.1, "298 K": 20.9, "600 K": 35.7, "1000 K": 47.7}, "isochoric_heat_capacity_J_per_K_mol_atoms": {"50 K": 3.5, "100 K": 8.6, "200 K": 15.3, "298 K": 18.8, "600 K": 22.9, "1000 K": 24.1}, "isochoric_specific_heat_at_298_K_J_per_g_K": 0.361, "mean_on_site_force_constant_N_per_m": {"Ba": 148, "Hf": 363, "Ge": 566, "O": 247}, "rms_displacement_along_one_axis_at_298_K_Å": {"Ba": 0.089, "Hf": 0.064, "Ge": 0.066, "O": 0.093}, "rms_displacement_along_one_axis_at_0_K_Å": {"Ba": 0.037, "Hf": 0.028, "Ge": 0.034, "O": 0.059}, "rms_displacement_by_axis_at_298_K_Å": {"Ba": {"a": 0.084, "b": 0.077, "c": 0.108}, "Hf": {"a": 0.061, "b": 0.064, "c": 0.065}, "Ge": {"a": 0.064, "b": 0.07, "c": 0.063}, "O": {"a": 0.094, "b": 0.091, "c": 0.095}}}, "structure": {"cell": {"a": 7.376, "b": 8.92, "c": 4.867, "beta": 99.07}, "sites": [["Ba", "2a", 0, 0, 0], ["Hf", "2a", 0, 0.5867, 0], ["Ge", "4c", 0.2142, 0.2646, 0.4328], ["O", "2b", 0, 0.1857, 0.5], ["O", "4c", 0.1346, 0.7647, 0.2578], ["O", "4c", 0.1658, 0.4292, 0.2378], ["O", "4c", 0.2045, 0.6263, 0.7727]], "relaxed_in": "r²SCAN", "starting_structure": "a calculated one from the Alexandria database"}, "ground_state": {"method": "r²SCAN", "program": "dft", "energy_above_hull_meV_per_atom": 49, "magnetic_order": "none"}, "notes_on_the_results": {"notes": ["For the interpolation, each force constant, apart from the dipoles' part, which is summed by Ewald's method, is shared among its pair's periodic images, with weights that fall as the seventh power of their distance, and the shares are then adjusted to meet Born and Huang's conditions of rotational invariance and zero stress. That leaves the modes at the superlattice's own wavevectors as they were calculated.", "The optical frequencies at Γ are without the shift of the longitudinal modes, which takes none above the highest.", "The zone's boundary is listed only where a wave doubles the cell. The softest mode there has 40% of its kinetic energy on Hf, 21% on O, 19% on Ba and 19% on Ge. O moves furthest.", "The dispersion's lines are in the reciprocal axes of the conventional cell, and run from Γ up to the wave that doubles the primitive cell. A point with * is interpolated, which is least sure for the lowest branches, and can make a real mode imaginary, or an imaginary one real. At ζ = 0 the longitudinal modes have their shift for that direction. On a superlattice under 10 Å across, a low mode with * can be off by half or more, as one was in our test of HfVGe."]}, "run_times": {"this_property": ["r²SCAN single point, 155 runs: from 6 s (11 atoms, 64 k-points) to 31 s (22 atoms, 32 k-points) on 4 vCPUs (AMD EPYC), summing to 46 min.", "r²SCAN DFPT permittivity and Born charges with their ground state (11 atoms, 64 k-points, further k-points of its own for the field's response): 14 s on 16 vCPUs (AMD EPYC).", "phonopy, phonon spectrum and thermal properties from given force constants (11 atoms): 9 s on 4 vCPUs (Intel Xeon).", "phonopy, phonon spectrum and thermal properties from given force constants (11 atoms): 18 s on 1 vCPU (Intel Xeon).", "phonopy, phonon density of states from given force constants (11 atoms): 7 s on 1 vCPU (Intel Xeon).", "phonopy, phonon dispersion from given force constants (11 atoms): 1 s on 1 vCPU (Intel Xeon).", "Together these used 3.1 vCPU-hours."]}}